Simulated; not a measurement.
{"formula": "ZrNiSn", "space_group": "F-43m", "property": "point defect", "of": {"defect": "As on Sn's site"}, "method": {"name": "DD-RSH-CAM supercell at one k-point, with the atoms held where r²SCAN left them after a search in PBEsol, and corrected for its size", "program": "VASP 6.6.1, with our DFT code for the band gap and the permittivities, and pydefect 0.10.1 for the correction", "known_error": "Seventeen donors' levels were 0.19 eV from measured ones on average, but the six deeper than 0.1 eV were 0.4 off and the worst 1.7."}, "notes": ["Charges from +1 to −1 were calculated, in a supercell of 48 atoms whose images lie 10.6 Å apart. There, at one mean-value k-point, away from Γ, VASP relaxed ten defect structures with PBEsol, and then, with r²SCAN, the best at each charge that the defect held. A relaxation stops, often at its first step in the second functional, once it is predicted to gain under 4 meV more in the first or 8 meV in the second, and that gain is counted. One that runs out of steps may have up to 50 meV left. The size correction (after Kumagai and Oba) uses a static permittivity of 25.", "Only the nearest neighbours are listed, so longer bonds may be left out.", "The remaining notes are on the crystal's structure and ground state.", "In an intermetallic compound, boride, carbide or silicide of a transition metal, the gap in r²SCAN can be too wide as well as too narrow."], "caution": "Some of these results are doubtful; see the notes after them.", "structure": {"cell": {"a": 6.114}, "sites": [["Zr", "4a", 0, 0, 0], ["Ni", "4c", 0.25, 0.25, 0.25], ["Sn", "4b", 0.5, 0.5, 0.5]], "relaxed_in": "r²SCAN", "starting_structure": "a calculated one from the Materials Project"}, "values": {"host_band_gap_eV": 0.28, "stable_charges": [1, 0], "further_charges_may_be_stable": true, "transition_levels": [{"charges": "+1/0", "above_valence_band_eV": null, "below_conduction_band_eV": null}]}, "ground_state": {"method": "r²SCAN", "program": "our DFT code", "energy_above_hull_meV_per_atom": 0, "magnetic_order": "none"}, "notes_on_the_results": {"notes": ["VASP then ran DD-RSH-CAM on two of the defect's structures and on the perfect cell, with the atoms held. Those are the states that were stable in r²SCAN or might become so, and the hybrid hasn't tested any other charge. The valence-band top is the perfect cell's highest level, moved by r²SCAN's step from its k-point to the true top, and the gap of 0.3 eV is DD-RSH-CAM's by our DFT code. These values leave out spin–orbit coupling, which hardly changes the ground state's gap. DD-RSH-CAM's share of exact exchange falls from 100% at short range to 5% at long range, which is the inverse of the crystal's electronic permittivity, and is half way between at 0.3 Å. Where a band edge is made of d levels whose shell isn't full, DD-RSH-CAM's gap can be far too wide: by 1 to 3 eV in the monoxides from MnO to NiO (Liu et al., 2020, J. Phys.: Condens. Matter 32, 015502). In our tests it is 0.7 eV too wide in TiO₂, whose shell is empty, and in LiCoO₂, whose cobalt has no moment, it is 6.5 eV where HSE06 gives 4.2.", "A carrier that is widely spread in r²SCAN isn't shown to be localised in the hybrid. In so small a cell its exchange with itself and the size correction then make its level too deep, so that isn't settled.", "As the Fermi level rises through the gap, the defect's charge goes from +1 to 0. (+1/0) isn't settled, and came out 0.15 eV above the valence-band top and 0.13 eV below the conduction-band bottom. No negative state was found to be stable in the gap.", "Counting from the valence-band top, the study from r²SCAN's energies, in HSE06's gap of 0.6 eV, has (+1/0) shallow, about 0.013 eV from the conduction-band bottom by a hydrogen-like model.", "At a charge of +1, it has 4 Ni at 2.56 Å and 6 Zr at 3.03 Å, where Sn had 4 Ni at 2.65 Å and 6 Zr at 3.06 Å. At a charge of 0, with one unpaired electron, it has 4 Ni at 2.56 Å and 6 Zr at 3.03 Å, where Sn had 4 Ni at 2.65 Å and 6 Zr at 3.06 Å.", "At a charge of −1 the extra electrons spread widely from each of the search's usual starting structures that settled in PBEsol, whose conduction band lies too low. So four distorted starting structures were relaxed again at a k-point where that band lies 0.55 eV higher. None gave a settled structure with those electrons localised in the gap. A DX centre isn't ruled out.", "The remaining notes are on the crystal's structure and ground state.", "Learned potentials relaxed some other structures of this formula and put them higher, and DFT didn't calculate them, so one may still be lower."]}, "run_times": {"this_property": ["Our DFT code, r²SCAN DFPT permittivity and Born charges with their ground state (3 atoms, 7×7×7 k-mesh, further k-points of its own for the field's response): 9 s on 4 vCPUs (Intel Xeon Platinum 8488C).", "Our DFT code, RPA@r²SCAN dielectric matrix at one q-point with its ground state (3 atoms, 2×2×2 k-mesh, 513 empty bands, 150 eV screening cutoff): 5 s on 4 vCPUs (Intel Xeon).", "Our DFT code, DD-RSH-CAM single point (3 atoms, 7×7×7 k-mesh): 35 s on 16 vCPUs (Intel Xeon).", "Our DFT code, DD-RSH-CAM's screened stand-in single point with band energies (3 atoms, 7×7×7 k-mesh, bands at 2 k-points): 31 s on 16 vCPUs (Intel Xeon).", "Our DFT code, r²SCAN single point (3 atoms, 6×6×6 k-mesh): 6 s on 4 vCPUs (Intel Xeon Platinum 8259CL).", "Our DFT code, HSE06 single point with band energies (3 atoms, 7×7×7 k-mesh, bands at 2 k-points): 11 s on 16 vCPUs (AMD EPYC).", "Our DFT code, r²SCAN single point with band energies (3 atoms, 7×7×7 k-mesh, bands at 4 k-points): 3 s on 4 vCPUs (AMD EPYC 9R45).", "Our DFT code, r²SCAN DFPT Γ-point phonons, permittivity and Born charges with their ground state (3 atoms, 7×7×7 k-mesh, further k-points of its own for the field's response): 17 s on 4 vCPUs (Intel Xeon Platinum 8488C).", "pydefect, finite-size charge corrections, 10 runs: 2 to 3 s each on 4 vCPUs (Intel Xeon), summing to 24 s.", "Its runs, timed or not, include those on the perfect crystal, and the semilocal search for the defect's structures."]}}